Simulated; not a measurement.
{"formula": "ScRuSn4", "space_group": "I4/mcm", "property": "Mössbauer parameters", "of": {"nucleus": "119Sn"}, "method": {"name": "r²SCAN", "program": "dft", "known_error": "In our tests its isomer shifts missed 27 measured ones by 0.12 mm/s on average, and its splittings were typically a quarter off, and too large for tin(II)."}, "notes": ["The parameters are for atoms at rest. Velocities are for the γ ray of 23.87 keV. The splitting has the sign of eQVzz, for the excited level's tabulated quadrupole moment Q of −132 mb (Stone, IAEA, INDC(NDS)-0833, 2021).", "The isomer shift is against CaSnO₃ or SnO₂, from the density at the nucleus by a straight line that is fitted to the measured shifts of 27 sites. How well it ranks similar crystals hasn't been tested.", "Spin–orbit coupling is left out, which can move the gradients at and beside Sn. In our tests it moved some heavy elements' by next to nothing, and Bi's in Bi₂Se₃ by over half."], "values": {"sites": {"Sn": {"isomer_shift_mm_per_s": 2.12, "quadrupole_splitting_mm_per_s": 0.91, "Vzz_1e21_V_per_m2": -10.9, "asymmetry": 0.25, "Vzz_axis": "at right angles to c"}}}, "structure": {"cell": {"a": 6.674, "c": 11.968}, "sites": [["Sc", "4c", 0, 0, 0], ["Ru", "4a", 0, 0, 0.25], ["Sn", "16l", 0.1568, 0.6568, 0.1436]], "relaxed_in": "r²SCAN", "starting_structure": "a calculated one from the Alexandria database"}, "ground_state": {"method": "r²SCAN", "program": "dft", "energy_above_hull_meV_per_atom": 33, "magnetic_order": "none"}, "notes_on_the_results": {"notes": ["By Löwdin's projections, Sn's valence shell holds 1.47 s and 2.64 p electrons, of which the p orbital along the axis of Vzz holds 0.97 electrons, and the two across it 0.84 each on average. These counts move charge from anions to cations, so they compare only between sites with like neighbours, and to about 0.03 electron. In our tests an imbalance of under 0.2 electron followed the gradient poorly. In a few test crystals an s electron was worth about +3.6 mm/s of shift, and a p electron −0.4."]}, "run_times": {"this_property": ["r²SCAN single point with electric field gradients (12 atoms, 800 k-points): 11 s on 16 vCPUs (AMD EPYC).", "r²SCAN single point with electric field gradients (12 atoms, 432 k-points): 25 s on 4 vCPUs (AMD EPYC).", "r²SCAN single point (12 atoms, 392 k-points): 28 s on 4 vCPUs (AMD EPYC).", "Together these used 6.5 vCPU-minutes."]}}